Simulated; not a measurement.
{"formula": "Ba5GaSi2", "space_group": "I4/mcm", "property": "electric field gradients and quadrupole couplings", "method": {"name": "r²SCAN", "program": "dft", "known_error": "In our tests on 74 crystals, none a known magnet or with a U, 83 quadrupole couplings lay typically 10% from the measured ones, but small ones can be far off, and in four salts with nearly degenerate d orbitals Fe's Mössbauer splittings were mostly 1.6 to 3 times too large."}, "notes": ["The gradients are for atoms at rest. Vzz is the tensor's principal value of largest size. A coupling is the size of eQVzz/h, for the isotope's tabulated quadrupole moment Q (Stone, IAEA, INDC(NDS)-0833, 2021). A site's number counts its element's sites in the structure's order.", "The gradients are those of the magnetic state, whose order, uneven filling of the orbitals or slight distortion can give a site a gradient or an asymmetry that the structure's symmetry forbids. Where it makes a site's atoms differ, the largest is given. An NQR line leaves out the hyperfine field of that order, which would split it.", "The remaining notes are on the crystal's structure and ground state.", "r²SCAN can give a metal moments that are too large, or that the real one lacks, and can choose the wrong order."], "caution": "Some of these results are doubtful; see the notes after them.", "structure": {"cell": {"a": 8.562, "c": 17.149}, "sites": [["Ba", "4c", 0, 0, 0], ["Ba", "16l", 0.1787, 0.6787, 0.1376], ["Ga", "4a", 0, 0, 0.25], ["Si", "8h", 0.399, 0.899, 0]], "relaxed_in": "r²SCAN", "starting_structure": "a guess, made by putting other elements into a known structure and scaling its cell"}, "values": {"sites": {"Ba1": {"Vzz_1e21_V_per_m2": 13.4, "asymmetry": 0.0, "isotope": "137Ba", "quadrupole_coupling_size_MHz": 76.3, "highest_NQR_line_MHz": 38.1}, "Ba2": {"Vzz_1e21_V_per_m2": -4.3, "asymmetry": 0.56, "isotope": "137Ba", "quadrupole_coupling_size_MHz": 24.5, "highest_NQR_line_MHz": 12.9}, "Ga": {"Vzz_1e21_V_per_m2": -5.34, "asymmetry": 0.0, "Vzz_axis": "along c", "isotope": "69Ga", "quadrupole_coupling_size_MHz": 22.1, "highest_NQR_line_MHz": 11.0}, "Si": {"Vzz_1e21_V_per_m2": 1.96, "asymmetry": 0.09}}}, "ground_state": {"method": "r²SCAN", "program": "dft", "energy_above_hull_meV_per_atom": 37, "magnetic_order": "ferromagnetic", "kind_of_order_is_decided_in_this_method": false}, "notes_on_the_results": {"notes": ["By Löwdin's projections, Ga's p orbital along the axis of Vzz holds 0.89 electrons, and the two across it 0.74 each on average. These counts move charge from anions to cations, so they compare only between sites with like neighbours, and to about 0.03 electron. In our tests an imbalance of under 0.2 electron followed the gradient poorly.", "At Ba1, Ba2 and Si, a coarser mesh of k-points may change the gradient by up to a quarter, or by 0.04 × 10²¹ V/m² where it is small.", "The remaining notes are on the crystal's structure and ground state.", "The magnetic order is undecided, since the lowest states are too close to rank with confidence."]}, "run_times": {"this_property": ["r²SCAN single point with electric field gradients, 2 runs (16 atoms, spin-polarised): 45 s (147 k-points) and 81 s (392 k-points) on 16 vCPUs (AMD EPYC).", "r²SCAN single point (16 atoms, 128 k-points, spin-polarised): 62 s on 16 vCPUs (AMD EPYC).", "Together these used 50 vCPU-minutes."]}}